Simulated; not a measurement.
{"formula": "Ra4YMn3O12", "space_group": "R-3m", "property": "plasma frequency and Fermi velocity", "method": {"name": "r²SCAN+U (U = 1.7 eV on Mn)", "program": "The DFT code and BoltzTraP2 26.3.1", "known_error": "In our tests on 28 metals, its plasma frequencies missed the measured ones by 13% in the median and were mostly too high, most of all in the magnets Fe and FeSn, at 1.7 and 2.6 times the measured."}, "notes": ["BoltzTraP2 interpolated the bands from 1513 irreducible k-points. The sums over the Fermi surface are at 300 K, without spin–orbit coupling. The plasma frequency is Drude's, unscreened. All electrons are taken to have one mean free path λ, which isn't calculated. Correlations that make electrons heavier are left out.", "These figures depend on the U, and this method can leave a real Mott insulator metallic.", "These are the figures of the magnetic order that is given, and can change much with that order.", "The remaining notes are on the crystal's structure and ground state.", "Nearly all the compounds of Ra from which the hull is built are copies of like elements' compounds, so a missing competing phase is likelier than usual.", "r²SCAN+U can choose the wrong magnetic order, or give one to a crystal that really has none."], "caution": "The crystal's structure or ground state is in some doubt; see the notes after the results.", "values": {"plasma_frequency_eV": 0.76, "rms_fermi_velocity_1e5_m_per_s": 0.67, "resistivity_times_mean_free_path_1e-16_ohm_m2": 66.9, "lowest_plasma_frequency_eV": 0.63, "highest_plasma_frequency_eV": 0.81, "resistivity_times_mean_free_path_along_best_axis_1e-16_ohm_m2": 61.1, "resistivity_times_mean_free_path_along_worst_axis_1e-16_ohm_m2": 82.7, "spin_polarisation_of_current_percent": 97}, "structure": {"cell": {"a": 5.904, "c": 28.729}, "sites": [["Ra", "6c", 0, 0, 0.1301], ["Ra", "6c", 0, 0, 0.2848], ["Y", "3a", 0, 0, 0], ["Mn", "3b", 0, 0, 0.5], ["Mn", "6c", 0, 0, 0.4109], ["O", "18h", 0.1425, 0.8575, 0.4579], ["O", "18h", 0.1543, 0.8457, 0.6223]], "relaxed_in": "r²SCAN+U (U = 1.7 eV on Mn)", "starting_structure": "a guess, made by putting other elements into another crystal's structure, with its cell estimated from like compounds, by learned potentials and a fit to DFT's volumes"}, "ground_state": {"method": "r²SCAN+U", "program": "dft", "energy_above_hull_meV_per_atom": 5, "magnetic_order": "ferromagnetic"}, "notes_on_the_results": {"notes": ["The plasma frequency is 0.81 eV in the ab plane and 0.63 along c, with a root mean square of 0.76.", "The resistivity times λ is 61.1 × 10⁻¹⁶ Ω m² in the ab plane and 82.7 along c, with a harmonic mean of 66.9.", "The mean plasma frequency is 0.75 eV for the majority spin and 0.10 eV for the minority spin, which add in squares. In these sums the two spins have 0.69 and 0.01 states per eV and atom, with root-mean-square velocities of 0.67 and 0.62 × 10⁵ m/s. With one relaxation time, the current's spin polarisation is 97%, in favour of the majority spin.", "The remaining notes are on the crystal's structure and ground state.", "The ground state's Fermi level lies about 0.2 eV below a gap of about 2.6 eV, with 1 hole between them for every 20 atoms. A functional without exact exchange, or a high symmetry, can spread out a carrier that the real crystal traps.", "The crystal comes out as a metal with its U, which suits insulators: a U favours moments, and an order of charges or orbitals that would open a gap can be missed."]}, "run_times": {"this_property": ["r²SCAN+U single point with band energies, 13 runs (20 atoms, 392 k-points, spin-polarised): from 50 s (bands at 98 k-points) to 5.9 min (bands at 378 k-points) on 16 vCPUs, summing to 38 min.", "BoltzTraP2, band interpolation and Boltzmann transport, 5 runs (20 atoms): from 5 s (18 bands, 98 irreducible k-points) to 24 s (18 bands, 1,513 irreducible k-points) on 4 vCPUs (Intel Xeon), summing to 47 s.", "Together these used 10 vCPU-hours."]}}